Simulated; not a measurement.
{"formula": "BeSnAsP", "space_group": "Cc", "property": "refractive index and optical absorption", "method": {"name": "r²SCAN by independent particles, moved to HSE06's gap, without excitons, local fields, phonons or spin–orbit coupling", "program": "dft", "known_error": "In our tests on 54 crystals with direct gaps over 1.2 eV, it missed the refractive index measured below the gap by 3% on average, while Abbe numbers were about a quarter too high, and absorption near the edge was often only half the measured."}, "notes": ["The onsets share the error of HSE06's gap. In our tests on 150 semiconductors to which it gave 1 to 4 eV, HSE06 missed the measured gap by 0.3 eV on average, and was up to about 1 eV too narrow in ionic ones.", "Coordinates of k are in the reciprocal axes of the conventional cell."], "caution": "Some of these results are doubtful; see the notes after them.", "values": {"refractive_index_at_long_wavelengths": 3.2, "electronic_permittivity": 10.3, "refractive_index_at_589_nm": 3.76, "refractive_index_at_589_nm_by_polarisation": {"at 12° from c": 3.55, "along b": 3.84, "at 23° from a": 3.88}, "birefringence_at_long_wavelengths": 0.156, "birefringence_at_589_nm": 0.329, "abbe_number": null, "onset_of_direct_absorption_at_1_per_μm_eV": 2.13, "onset_above_band_gap_eV": 0.73, "onset_of_direct_absorption_at_10_per_μm_eV": 2.58, "direct_absorption_at_589_nm_per_μm": 0.75, "efficiency_of_an_ideal_solar_cell_0.5_μm_thick_by_direct_absorption_percent": 12.2}, "structure": {"cell": {"a": 7.8, "b": 7.793, "c": 6.754, "beta": 125}, "sites": [["Be", "4a", 0, 0.1161, 0], ["Sn", "4a", 0.0118, 0.3711, 0.4994], ["As", "4a", 0.354, 0.152, 0.2493], ["P", "4a", 0.406, 0.4002, 0.7498]], "relaxed_in": "r²SCAN", "starting_structure": "a calculated one from the Open Quantum Materials Database"}, "ground_state": {"method": "r²SCAN", "program": "dft", "energy_above_hull_meV_per_atom": 5, "magnetic_order": "none"}, "notes_on_the_results": {"notes": ["Every transition is moved up by 0.34 eV, which makes the least direct gap 1.55 eV, as in HSE06. The band gap in HSE06 is 1.39 eV, and without phonons nothing is absorbed between the two.", "The transition across r²SCAN's least direct gap, at a point near k = (0.02, 0, −0.06), is forbidden or nearly so: its Kane energy 2|p|²/m is under 0.01 eV. The first transition at that point whose mean Kane energy is 1 eV or more lies 0.56 eV higher.", "Direct absorption that is under 1 per μm, but can still matter in a thick piece, begins at the least direct gap of 1.55 eV.", "Some polarisation reaches 1 per μm at 2.06 eV, and at 2.32 eV all of them do, a spread of 0.26 eV. The first polarisation lies perpendicular to the bc plane and the last along c, 88° apart.", "Up to 9 eV, the mean ε₂, smoothed, has peaks of 12 at 3.1 eV and 22 at 4.7 eV.", "Light of 589 nm lies above the direct gap, so the index there is the real part of a complex one, which we haven't tested and which can change fast with the wavelength. The mean index rises by 0.5781 from 656 to 486 nm, for an Abbe number of 4.8, which doesn't count, since the crystal absorbs at or near those wavelengths.", "Sunlight (AM1.5G) offers 33.2 mA/cm² above the band gap of 1.39 eV, of which a film 500 nm thick on a mirror, with no reflection at its front, absorbs 12.4 by direct transitions. With only the radiative loss of a perfect absorber with that gap, a film's efficiency would be 12.2%.", "Spin–orbit coupling, which is left out, narrows the least direct gap by 0.06 eV, and may move the onsets by as much.", "The remaining notes are on the crystal's structure and ground state.", "At its size, the gap in r²SCAN is typically 20 to 40% too narrow, by our tests, and can be under half the real one."]}, "run_times": {"this_property": ["HSE06 single point with band energies (8 atoms, 100 k-points, bands at 4 k-points): 31 s on 16 vCPUs (AMD EPYC).", "r²SCAN single point with independent-particle optics, 2 runs (8 atoms, 100 k-points): 12 s (1 k-point for the optics, 12 empty bands) and 2.5 min (33 empty bands) on 4 vCPUs (AMD EPYC).", "Together these used 19 vCPU-minutes."]}}